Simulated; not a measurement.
{"formula": "K2TlBr3", "space_group": "Immm", "property": "relaxed structure and formation energy", "method": {"name": "r²SCAN+rVV10", "program": "our DFT code"}, "notes": ["A learned potential took the relaxation's first steps, and DFT finished it. No distortion of lower symmetry was looked for, except any that an order of spins or orbitals brings, so the crystal may be unstable against one.", "The values with spin–orbit coupling rest on a further run, with no atom moved. All the others leave it out. In our tests on six compounds, our DFT code and VASP differed by 0.01 eV per atom on average in the coupling's effect on the formation energy.", "The hull is built from a list of measured and predicted phases of these elements, in the same method. Most of those were relaxed by a learned potential and then loosely by DFT, which in a few left the potential's cell as it was.", "Without spin–orbit coupling, which lowers free atoms of Tl, Pb, Bi and Po, the cohesive energy is too high.", "A label such as Br1 counts that element's sites, in the structure's order.", "The formation energy is relative to bcc K, hcp Tl and solid Br₂.", "Our list of phases has no other structure of this formula, so none was compared.", "Without spin–orbit coupling, the gap in r²SCAN+rVV10 of a halide of Tl or Pb is typically about 10% too narrow.", "With spin–orbit coupling a gap in r²SCAN+rVV10 is usually too narrow, so it needn't be nearer the real one than the gap without."], "structure": {"cell": {"a": 4.626, "b": 6.557, "c": 13.975}, "sites": [["K", "4i", 0, 0, 0.3349], ["Tl", "2a", 0, 0, 0], ["Br", "2d", 0.5, 0, 0.5], ["Br", "4j", 0.5, 0, 0.1705]], "relaxed_in": "r²SCAN+rVV10", "before_relaxation": {"source": "a calculated one from the Alexandria database", "space_group": "Immm", "cell": {"a": 4.741, "b": 6.698, "c": 14.253}, "sites": [["K", "4i", 0, 0, 0.3344], ["Tl", "2a", 0, 0, 0], ["Br", "2d", 0.5, 0, 0.5], ["Br", "4j", 0.5, 0, 0.1695]]}}, "values": {"formation_energy_eV_per_atom": -1.627, "energy_above_hull_meV_per_atom": 11, "cohesive_energy_eV_per_atom": 3.07, "band_gap_eV": 3.98, "gap_is_direct": false, "least_direct_gap_eV": 4.01, "density_g_per_cm3": 4.09, "volume_Å3_per_atom": 35.33, "magnetic_order": "none", "formation_energy_with_spin_orbit_eV_per_atom": -1.597, "band_gap_with_spin_orbit_eV": 3.49, "least_direct_gap_with_spin_orbit_eV": 3.52, "dimensions_of_bonding": 3, "is_polar": false, "nearest_neighbours_Å": {"K–Br": 3.26, "Tl–Br": 3.28}, "neighbours": {"K": "6 Br (2 at 3.26, 2 at 3.27 and 2 at 3.28 Å) [KBr₆ octahedron]", "Tl": "6 Br (2 at 3.28 and 4 at 3.32 Å) [TlBr₆ octahedron]", "Br1": "4 K at 3.27 Å and 2 Tl at 3.28 Å", "Br2": "4 K (2 at 3.26 and 2 at 3.28 Å) and 2 Tl at 3.32 Å"}, "lowest_mixture_of_other_formulas": [{"formula": "KBr", "space_group": "Fm-3m", "share_of_atoms": 0.667, "formation_energy_eV_per_atom": -1.979, "structure_is_from": "the Materials Project"}, {"formula": "TlBr", "space_group": "Pm-3m", "share_of_atoms": 0.333, "formation_energy_eV_per_atom": -0.954, "structure_is_from": "the Materials Project"}], "energy_above_that_mixture_meV_per_atom": 11}, "notes_on_the_results": {"notes": ["Through its 6 Br, Tl shares edges with 2 Tl, and corners with 2 Tl (Tl–Br–Tl 180°). That count leaves out K.", "The relaxed crystal is itself among the listed phases, one from Alexandria.", "No moments survive from a start with parallel spins.", "The band gap is indirect, from a point near k = (0.22, 0.5, 0.46) to the zone-boundary point k = (0, 0.5, 0.5). The least direct gap lies at the zone-boundary point k = (0, 0.5, 0.5). Here k is in the reciprocal axes of the conventional cell."], "on_the_method": {"known_error": "On compounds with a large volume per atom in our tests, it missed measured formation enthalpies by 0.06 eV per atom and volumes by 1.7% on average. Its competing phases and elements may have used any of our builds. Put on one zero, their energies agreed within 0.13 meV per atom in nine of ten, but about one magnetic run in fifty ended in another state."}}, "run_times": {"relaxation_and_ground_state": ["The learned potential PET-MAD, first guess at the structure, which DFT may not use (6 atoms): 13 s on 4 vCPUs (AMD EPYC).", "Our DFT code, r²SCAN+rVV10 single point, 2 runs (6 atoms): 7 s (24 k-points) and 11 s (48 k-points, spin-polarised) on 4 vCPUs (Intel Xeon).", "Our DFT code, r²SCAN+rVV10 relaxation (6 atoms, 48 k-points, 6 steps): 14 s on 4 vCPUs (Intel Xeon).", "Our DFT code, r²SCAN+rVV10 relaxation (6 atoms, 200 k-points, 4 steps): 7 s on 16 vCPUs (Intel Xeon).", "Our DFT code, r²SCAN+rVV10 single point with band energies, 3 runs (6 atoms, 48 k-points): from 10 s (bands at 41 k-points) to 19 s (bands at 64 k-points) on 4 vCPUs (Intel Xeon), summing to 48 s.", "Our DFT code, r²SCAN+rVV10+SOC single point with band energies (6 atoms, 24 k-points, bands at 9 k-points): 12 s on 4 vCPUs (Intel Xeon).", "Our DFT code, r²SCAN+rVV10+SOC single point with band energies (6 atoms, 24 k-points, with a search for the band edges over many further k-points): 10 s on 16 vCPUs (Intel Xeon).", "Together these used 12 vCPU-minutes."]}}